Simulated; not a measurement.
{"material": "amorphous Ta₄₀W₄₀Si₁₀C₁₀", "nominal_atomic_percent": {"C": 10, "Si": 10, "Ta": 40, "W": 40}, "how_its_cells_were_made": "The learned potential PET-MAD-S 1.6 cooled 6 melts of about 100 atoms (starting temperature 4500 K) at 120 K/ps, with its pressure corrected to DFT's, to 45% of their starting temperature, and then to 300 K in a few ps. VASP, in r²SCAN at one k-point, without spin, then relaxed each glass's atoms and volume at 0 K. So fast a quench leaves more disorder than a real glass has, and the composition may really crystallise or unmix.", "cell": "Number 5 of 6. One cell's values scatter about the glass's.", "atoms_in_the_cell": {"C": 10, "Si": 10, "Ta": 40, "W": 40}, "structure": {"method": "A learned potential's quench, relaxed in r²SCAN by VASP.", "cubic_cell_side_angstrom": 11.665, "positions_angstrom": {"C": [[7.62, 4.13, 6.91], [2.44, 3.25, 9.53], [2.52, 1.62, 1.41], [5.04, 4.79, 10.9], [10.22, 10.8, 8.16], [5.75, 10.91, 11.49], [7.01, 8.73, 9.61], [5.62, 7.67, 3.59], [0.95, 1.38, 7.17], [9.75, 1.05, 0.51]], "Si": [[8.07, 1.56, 7.87], [1.46, 10.25, 2.2], [10.91, 6.46, 9.72], [2.11, 7.43, 4.35], [2.05, 8.84, 7.12], [11.29, 3.12, 4.2], [6.52, 2.26, 0.1], [1.65, 5.63, 2.5], [4.12, 0.42, 8.28], [11.46, 1.08, 5.49]], "Ta": [[5.97, 10.49, 2.17], [5.71, 2.62, 7.44], [11.6, 3.88, 1.81], [8.14, 11.11, 3.78], [2.89, 3.01, 7.45], [4.34, 9.82, 6.58], [6.96, 9.02, 4.88], [4.2, 5.86, 3.52], [7.85, 6.42, 0.53], [2.6, 0.75, 5.89], [1.66, 1.23, 9.29], [1.76, 5.92, 6.7], [7.3, 6.47, 3.37], [7.27, 1.76, 5.26], [6.36, 1.71, 2.62], [9.39, 3.19, 5.98], [10.77, 11.24, 10.44], [6.42, 0.67, 9.72], [5.9, 4.48, 1.43], [3.29, 5.25, 9.48], [4.33, 0.91, 0.24], [4.51, 2.84, 10.01], [4.45, 2.7, 4.61], [11.64, 8.13, 2.53], [7.12, 4.34, 10.31], [5.17, 9.86, 9.53], [8.65, 3.21, 1.09], [10.65, 1.47, 8.25], [9.41, 4.25, 8.51], [9.74, 1.45, 2.9], [2.18, 10.12, 9.41], [5.71, 6.85, 10.38], [8.23, 6.3, 6.2], [11.43, 5.67, 4.48], [0.31, 3.47, 6.7], [10.88, 10.47, 4.21], [8.49, 7.16, 9.32], [3.53, 0.31, 2.85], [3.72, 9.95, 0.6], [0.93, 1.12, 3.02]], "W": [[1.94, 10.09, 4.71], [4.04, 7.54, 8.12], [2.61, 7.84, 1.83], [7.86, 0.15, 0.7], [0.9, 5.94, 0.03], [10.66, 10.85, 1.48], [10.09, 7.99, 11.65], [9.59, 7.66, 4.41], [1.99, 3.01, 11.57], [0.16, 8.24, 5.74], [6.77, 11.08, 6.91], [5.28, 11.58, 4.8], [9.89, 4.87, 11.14], [3.59, 5.49, 0.61], [11.15, 2.43, 11.08], [0.83, 9.06, 11.58], [5.45, 7.6, 1.48], [8.67, 8.92, 2.09], [6.65, 8.38, 7.63], [8.9, 4.13, 3.53], [9.26, 9.06, 6.75], [9.3, 0.06, 6.24], [5.33, 7.11, 5.66], [3.19, 7.83, 10.83], [7.05, 9.22, 11.58], [8.75, 1.9, 10.33], [4.16, 9.09, 3.66], [11.0, 8.83, 8.81], [0.41, 10.86, 7.28], [1.55, 0.18, 0.21], [0.64, 4.36, 9.23], [1.44, 7.19, 9.04], [6.5, 4.44, 5.03], [6.34, 5.45, 7.89], [2.05, 4.07, 4.53], [10.79, 6.31, 7.19], [9.91, 6.05, 2.01], [3.37, 3.3, 2.25], [4.18, 4.98, 6.37], [8.35, 10.45, 9.08]]}}, "density": {"method": "The volume that VASP's r²SCAN gave after the learned potential's quench.", "known_error": "Against 31 measured amorphous metals it was 3% high on average, and its root-mean-square error in a change was 9%.", "g_per_cm3": 15.7}, "resistivity": {"method": "Calculated by the Kubo–Greenwood formula, in r²SCAN without spin, by our plane-wave PAW DFT code, at 500 eV on a shifted 3×3×3 mesh. The formula's delta function is broadened to a half-width of 0.1 eV at 1/e of its height. The conductivity is averaged over the axes. The structure is VASP's relaxed one, with no thermal motion, so the temperature enters only by the Fermi function. Spin–orbit coupling, localisation beyond the cell, and a real sample's impurities, voids and surfaces are left out.", "known_error": "It narrowly missed our bar on 93 measured amorphous metals with under 40% of Mn, Fe and Co. It was about 10% low on average, and the root-mean-square error of the logarithm was 26% (32% among films), against 53% for one constant. By a split made afterwards, the 71 that are based on transition metals give 21% against 28%, with 83% of clearly different pairs in the right order, where our bar is 85%. All ten that measure over 300 µΩ cm came out at 0.4 to 0.7 of that. Only one of the 93 held nitrogen, and none was a boride or phosphide of an early transition metal.", "at_300_k_microohm_cm": 168.0, "at_other_broadenings_microohm_cm": {"0.05 eV": 193.0, "0.2 eV": 164.0, "0.4 eV": 162.0}, "notes_on_the_results": {"cautions": ["Among the checked alloys that were calculated at 100 to 200 µΩ cm, one constant did as well as this method (22%), so a small difference from another such alloy may not be real."]}}, "density_of_states": {"method": "Our sums over the same levels, in r²SCAN without spin, by our plane-wave PAW DFT code, each broadened by exp(−x²/s²) with s = 0.15 eV, and counting both spins.", "known_error": "It wasn't checked against measurements. A measured Sommerfeld coefficient is larger than the bare one, by the electrons' coupling to vibrations and spins.", "at_the_fermi_level_per_ev_and_atom": 0.56}, "run_times": ["r²SCAN ground state and Kubo–Greenwood sums in our DFT code (100 atoms): 243 s on 16 vCPUs (AMD EPYC)."]}